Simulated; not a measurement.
{"formula": "MgNiAl4", "space_group": "Cmcm", "property": "orbital make-up of the electronic states", "method": {"name": "r²SCAN, with Löwdin's projections of the states", "program": "our DFT code", "known_error": "In our tests on 61 crystals, our DFT code and VASP agreed within 0.05 eV on a centre and 1 point on a share nine times in ten, but another choice of orbitals often changes a share by 10 to 60% of itself, and typically moves a centre by 0.1 eV, or by 0.3 for an early metal's d and 0.7 for a metal's p."}, "notes": ["Our DFT code projects the states on free atoms' orbitals, made orthogonal by Löwdin's method, and our own script averages over energy, so counts and shares are approximate.", "A shell's centre is the mean energy of the middle 80% of its filled states, over all its element's atoms, and its marks are the means around their 10% and 90% points. Its count includes its share of the bonds, so a formally empty shell has one too.", "Energies are from the Fermi level, and states are counted down to −12 eV, or −17 for Al 3p. A shell may have gaps between its marks, so its centre is a mean and needn't be a level. Weight in a distant band can pull a mark far out, and the centre too.", "Densities of states are of both spins, and are converged to about 5%, except beside narrow peaks and in dips. Those at the Fermi level are averaged over about 0.1 eV, so beside a steep edge they take in its tail.", "The rest of the states lies in shells that aren't named, such as most elements' outer s, or in no orbital, as between the atoms. Most metals' empty p shells aren't projected on, so their neighbours' counts and shares take in part of that weight."], "values": {"filled_shells": {"Ni 3d": {"electrons_per_atom": 9.0, "centre_eV": -2.55, "lower_mark_eV": -3.8, "upper_mark_eV": -1.4}, "Al 3p": {"electrons_per_atom": 2.4, "centre_eV": -3.77, "lower_mark_eV": -7.8, "upper_mark_eV": -0.8}}, "states_at_the_fermi_level_per_eV_per_atom": 0.3, "mean_states_per_eV_per_atom_in_ranges_from_the_fermi_level": {"−1.5 to 0 eV": 0.4, "−0.3 to 0 eV": 0.32, "0 to 0.3 eV": 0.27, "0 to 1.5 eV": 0.31}, "shares_at_the_fermi_level_percent": {"Al 3p": 61, "Ni 3d": 14, "the rest": 26}, "states_at_the_fermi_level_per_eV_per_atom_of_its_element": {"Ni 3d": 0.24, "Al 3p": 0.27}}, "structure": {"cell": {"a": 3.831, "b": 14.405, "c": 7.058}, "sites": [["Mg", "4c", 0, 0.3739, 0.25], ["Ni", "4c", 0, 0.7383, 0.25], ["Al", "4a", 0, 0, 0], ["Al", "4c", 0, 0.5745, 0.25], ["Al", "8f", 0, 0.1877, 0.0579]], "relaxed_in": "r²SCAN", "starting_structure": "a calculated one from the Alexandria database"}, "ground_state": {"method": "r²SCAN", "program": "our DFT code", "energy_above_hull_meV_per_atom": 29, "magnetic_order": "none"}, "notes_on_the_results": {"notes": ["Within 1.5 eV of the Fermi level the density of states, per eV and atom and averaged over about 0.1 eV, is highest (0.57) at the lower end of that range. Within 1.5 eV of the Fermi level it is lowest (0.22) at +0.35 eV.", "The remaining notes are on the crystal's structure and ground state.", "The crystal lies 29 meV per atom above another structure of this formula, one from Alexandria in space group Pmma."]}, "run_times": {"this_property": ["Our DFT code, r²SCAN single point with density of states (12 atoms, 500 k-points, 3,240-point k-mesh for the density of states): 29 s on 16 vCPUs (AMD EPYC)."]}}